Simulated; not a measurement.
{"formula": "Mn2AuN", "space_group": "P2_1/m", "property": "relaxed structure and formation energy", "method": {"name": "r²SCAN", "program": "dft", "known_error": "On magnetic metals in our tests, it missed measured formation enthalpies by 0.08 eV per atom and volumes by 2% on average. Its competing phases and elements may have used any of our builds. Put on one zero, their energies agreed within 0.13 meV per atom in nine of ten, but about one magnetic run in fifty ended in another state."}, "notes": ["A learned potential took the relaxation's first steps, and DFT finished it. No distortion of lower symmetry was looked for, except any that an order of spins or orbitals brings, so the crystal may be unstable against one.", "The values with spin–orbit coupling rest on a further run, with no atom moved and the spins started along c. All the others leave it out.", "The hull is built from a list of measured and predicted phases of these elements, in the same method. Most of those were relaxed by a learned potential and then loosely by DFT, which in a few left the potential's cell as it was.", "In our tests the cohesive energies of 22 transition metals missed by 0.4 eV per atom on average, and a compound carries its elements' errors in proportion.", "The states at the Fermi level are averaged over about 0.1 eV.", "A label such as Mn1 counts that element's sites, in the structure's order.", "The formation energy is relative to antiferromagnetic δ-Mn (lower in r²SCAN than its usual form), fcc Au and N₂ molecules.", "Our list of phases has no other structure of this formula, so none was compared.", "r²SCAN can give a metal moments that are too large, or that the real one lacks, and can choose the wrong order.", "r²SCAN's large moments on Mn made several metals' volumes over 5% too large in our tests."], "values": {"formation_energy_eV_per_atom": -0.453, "energy_above_hull_meV_per_atom": 28, "cohesive_energy_eV_per_atom": 4.12, "band_gap_eV": 0.0, "states_at_fermi_level_per_eV_per_atom": 0.34, "unenhanced_sommerfeld_coefficient_mJ_per_K2_per_mol_of_atoms": 0.8, "density_g_per_cm3": 10.24, "volume_Å3_per_atom": 13.01, "magnetic_order": "antiferromagnetic", "kind_of_order_is_decided_in_this_method": true, "net_moment_μB_per_formula_unit": 0.0, "formation_energy_with_spin_orbit_eV_per_atom": -0.456, "band_gap_with_spin_orbit_eV": 0.0, "states_at_fermi_level_with_spin_orbit_per_eV_per_atom": 0.34, "dimensions_of_bonding": 3, "is_polar": false, "nearest_neighbours_Å": {"Mn–N": 2.02, "Mn–Au": 2.75}, "neighbours": {"Mn1": "2 N at 2.02 and 2.11 Å (92° apart), 5 Au (2 at 2.75, 1 at 2.85 and 2 at 2.91 Å) and 7 Mn at 2.89 to 2.98 Å", "Mn2": "4 N (1 at 2.04, 2 at 2.05 and 1 at 2.14 Å), 1 Au at 2.79 Å and 11 Mn at 2.81 to 2.98 Å", "Au": "6 Mn at 2.75 to 2.91 Å and 6 Au (2 at 2.96, 2 at 2.98 and 2 at 3.03 Å)", "N": "6 Mn at 2.02 to 2.14 Å [NMn₆ octahedron, angles 87 to 93°]"}, "lowest_mixture_of_other_formulas": [{"formula": "Mn3AuN", "space_group": "Pm-3m", "share_of_atoms": 0.417, "formation_energy_eV_per_atom": -0.504, "structure_is_from": "the Materials Project"}, {"formula": "MnN", "space_group": "Fm-3m", "share_of_atoms": 0.333, "formation_energy_eV_per_atom": -0.587, "structure_is_from": "the Materials Project"}, {"formula": "MnAu2", "space_group": "I4/mmm", "share_of_atoms": 0.25, "formation_energy_eV_per_atom": -0.299, "structure_is_from": "the Materials Project"}], "energy_above_that_mixture_meV_per_atom": 28}, "structure": {"cell": {"a": 2.983, "b": 4.099, "c": 8.53, "beta": 93.53}, "sites": [["Mn", "2e", 0.2294, 0.25, 0.2403], ["Mn", "2e", 0.2434, 0.25, 0.5794], ["Au", "2e", 0.2437, 0.25, 0.9063], ["N", "2e", 0.7362, 0.25, 0.408]], "relaxed_in": "r²SCAN", "before_relaxation": {"source": "a calculated one from the Alexandria database", "space_group": "Pmmn", "origin_choice": 2, "cell": {"a": 3.015, "b": 3.948, "c": 8.421}, "sites": [["Mn", "2a", 0.25, 0.25, 0.0793], ["Mn", "2a", 0.25, 0.25, 0.7551], ["Au", "2a", 0.25, 0.25, 0.4079], ["N", "2b", 0.25, 0.75, 0.0936]]}}, "notes_on_the_results": {"notes": ["The crystal's relaxation began in space group Pmmn with 8 atoms in the primitive cell, and didn't keep that symmetry.", "Through its 2 N, Mn1 shares an edge with 1 Mn, and corners with 8 Mn (Mn–N–Mn 91 to 179°). Through its 4 N, Mn2 shares edges with 5 Mn, and corners with 10 Mn (Mn–N–Mn 91 to 179°). That count leaves out Au."]}, "run_times": {"relaxation_and_ground_state": ["The learned potential PET-OMat, first guess at the structure, which DFT may not use (8 atoms): 13 s on 4 vCPUs (AMD EPYC).", "r²SCAN single point, 23 runs (8 atoms, spin-polarised): from 8 s (100 k-points) to 24 s (420 k-points, light settings) on 4 vCPUs, summing to 7.1 min.", "r²SCAN single point, 30 runs (spin-polarised): from 13 s (8 atoms, 864 k-points) to 28 s (16 atoms, 450 k-points) on 16 vCPUs (AMD EPYC), summing to 8.7 min.", "r²SCAN relaxation, 14 runs (spin-polarised): from 13 s (8 atoms, 378 k-points, 6 steps) to 48 s (16 atoms, 450 k-points, 4 steps) on 16 vCPUs (AMD EPYC), summing to 6.2 min.", "r²SCAN single point with band energies (16 atoms, 420 k-points, bands at 304 k-points, spin-polarised): 48 s on 16 vCPUs (AMD EPYC).", "r²SCAN single point with density of states (16 atoms, 105 k-points, 840-point k-mesh for the density of states, spin-polarised): 21 s on 16 vCPUs (AMD EPYC).", "r²SCAN+SOC single point with density of states (16 atoms, 105 k-points, 840-point k-mesh for the density of states): 98 s on 16 vCPUs (AMD EPYC).", "Together these used 5.2 vCPU-hours."]}}